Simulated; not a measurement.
{"formula": "In3GaO6", "space_group": "R-3", "property": "vacancy", "of": {"defect": "O vacancy", "site": ["O", "18f", 0.0241, 0.2036, 0.4026], "charge": 0}, "method": {"name": "r²SCAN supercell, relaxed in a fixed cell", "program": "dft", "known_error": "In 25 pure metals the vacancy's energy was 0.3 eV from the measured one on average and up to 1.1 eV off, and O's in twelve oxides 0.8 eV and up to 1.9; no alloy or metallic compound was checked, and of magnetic compounds only two oxides, whose O vacancies were 0.3 and 0.9 eV too high."}, "notes": ["It is in a supercell of 80 atoms that repeats every 10.6 Å.", "In the compound the chemical potential of O is at most its element's, and wherever it is lower, the vacancy costs less by as much.", "Only the neutral defect was calculated, though in a crystal with a gap a charged one may cost less.", "An element's sites are numbered in the order in which the structure lists them.", "The remaining notes are on the crystal's structure and ground state.", "The gap of an oxide of Zn, Cd, In or tetravalent Sn in r²SCAN is often half the real one."], "values": {"formation_energy_with_its_atom_put_in_its_element_eV": 4.38, "the_same_with_no_atom_moved_eV": 4.67, "element_as": "O₂ molecules", "change_of_net_moment_muB": 0.0}, "structure": {"cell": {"a": 8.94, "c": 10.578}, "sites": [["In", "18f", 0.0426, 0.2667, 0.2067], ["Ga", "3a", 0, 0, 0], ["Ga", "3b", 0, 0, 0.5], ["O", "18f", 0.0241, 0.2036, 0.4026], ["O", "18f", 0.0268, 0.185, 0.883]], "relaxed_in": "r²SCAN", "starting_structure": "a calculated one from the Alexandria database"}, "ground_state": {"method": "r²SCAN", "program": "dft", "energy_above_hull_meV_per_atom": 20, "magnetic_order": "none"}, "notes_on_the_results": {"notes": ["Of the sites that DFT relaxed, the cheapest is O1.", "Relaxing moves the nearest atoms: 1 Ga by 0.15 Å outwards; 3 In by between 0.35 Å inwards and 0.08 Å outwards.", "The crystal's gap in r²SCAN is 2.03 eV, and the vacancy leaves 2.0 electrons in it, about 1.7 eV above the valence band (from 1.2 to 1.7 eV in this cell). In so small a cell, the vacancy's energy can lie 0.5 eV from a lone one's.", "A learned potential (PET-OMat) gave DFT its first guesses, and found no other low minimum by pushing the atoms around this vacancy. From the undistorted crystal, DFT reached the same energy. Also relaxed: O2, 0.06 eV higher (its largest move is In's 0.13 Å and its highest filled level lies about 1.7 eV above the valence band)."]}, "run_times": {"this_property": ["The learned potential PET-OMat, relaxations of a supercell with a vacancy (79 atoms, 2 defect positions): 54 s on 16 vCPUs (AMD EPYC).", "r²SCAN relaxation in a fixed cell, 4 runs (2×2×2 k-mesh): from 33 s (79 atoms, 5 steps) to 61 s (79 atoms, 6 steps) on 16 vCPUs (AMD EPYC), summing to 3.0 min.", "r²SCAN single point, 10 runs (79 atoms): from 22 s (2×2×2 k-mesh) to 71 s (3×3×3 k-mesh) on 16 vCPUs (AMD EPYC), summing to 7.1 min.", "r²SCAN single point, 2 runs (20 atoms): 4 s (32 k-points) and 14 s (108 k-points) on 4 vCPUs (AMD EPYC).", "Together these used 2.9 vCPU-hours.", "Its runs, timed or not, include those on the perfect crystal, but not any shared ones behind its element's energy."]}}